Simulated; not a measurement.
{"formula": "AgCo2GaF8", "space_group": "C2/m", "property": "magnetic ground state among collinear orders", "method": {"name": "r²SCAN+U (U = 2.3 eV on Co)", "program": "dft", "known_error": "On oxides and halides with a U in our tests, it told rightly whether a magnet has a net moment or is an antiferromagnet in 158 of 184, missed measured ordered moments by 0.3 μB on average, and gave an order to 10 of 11 that really have none. Its competing phases and elements may have used any of our builds. Put on one zero, their energies agreed within 0.13 meV per atom in nine of ten, but about one magnetic run in fifty ended in another state."}, "notes": ["The moments are spins alone, and a site's is that within a sphere whose radius is about 0.4 of its atom's shortest bond.", "In our tests on five chlorides and bromides, the gap in r²SCAN with a U was up to 1.5 eV too narrow. We have tested no fluoride, whose gap may be several eV too narrow.", "With a U, an order of the d orbitals can distort a crystal far more than it really does."], "caution": "Some of these results are doubtful; see the notes after them.", "structure": {"cell": {"a": 6.673, "b": 6.845, "c": 6.606, "beta": 90.35}, "sites": [["Ag", "2a", 0, 0, 0], ["Co", "4i", 0.4992, 0, 0.2511], ["Ga", "2c", 0, 0, 0.5], ["F", "4g", 0, 0.3266, 0], ["F", "4h", 0, 0.2864, 0.5], ["F", "4i", 0.2021, 0, 0.6989], ["F", "4i", 0.2027, 0, 0.3039]], "relaxed_in": "r²SCAN+U (U = 2.3 eV on Co)", "starting_structure": "a calculated one from the Alexandria database"}, "values": {"magnetic_order": "antiferromagnetic", "kind_of_order_is_decided_in_this_method": true, "net_moment_μB_per_formula_unit": 0.0, "site_moments_μB": {"Co": [2.64, -2.64]}, "list_of_orders": [{"order": "spins opposed in all of the Co–Co pairs at 3.29 Å, all at 3.32 Å and half at 4.78 Å", "energy_meV_per_magnetic_atom": -4.8}, {"order": "the ground state's order (spins opposed in all of the Co–Co pairs at 3.29 Å, all at 3.32 Å and none at 4.78 Å)", "energy_meV_per_magnetic_atom": -4.7}, {"order": "spins opposed in all of the Co–Co pairs at 3.29 Å, all at 3.32 Å and all at 4.78 Å", "energy_meV_per_magnetic_atom": -4.1}, {"order": "spins opposed in none of the Co–Co pairs at 3.29 Å, all at 3.32 Å and half at 4.78 Å", "energy_meV_per_magnetic_atom": -4.1}, {"order": "parallel spins", "energy_meV_per_magnetic_atom": 0}]}, "ground_state": {"method": "r²SCAN+U", "program": "dft", "energy_above_hull_meV_per_atom": 75}, "notes_on_the_results": {"notes": ["By their coarse meshes of k-points, the list's energies can be several meV off.", "The crystal's structure is within 0.1 Å of space group Cmmm.", "The crystal's relaxation began in space group Cmmm with 12 atoms in the primitive cell, and didn't keep that symmetry.", "Spins are opposed in all of the Co–Co pairs at 3.29 Å and in all at 3.32 Å. The spins form alternating (001) layers, 3.3 Å apart.", "This is the lowest state found from 13 collinear starts. The list's distances and energies, per Co, are from rougher runs with fewer k-points, on the structure relaxed from parallel spins. With the two compared states relaxed and with the full k-points, this state lies 4.7 meV per Co below parallel spins. The order that is lowest in the list has no final run to set against this one, so the pattern of the opposed spins is in doubt. The list leaves out further states, from −4.0 up.", "The electrons with a U may settle in several states, and this is the lowest that a search found in this cell. The orbitals with a U have less symmetry than the starting structure, and the atoms were free to follow."]}}